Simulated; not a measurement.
{"title": "Diffusion of Li through W₂C, by W vacancies", "series": ["Guests in W₂C, on the W site", "Li in conducting carbides, on a metal's site"], "method": "Plane-wave PAW DFT in our DFT code, in a neutral periodic cell of the ideal crystal, of fixed size, at 0 K, with no zero-point energy or spin–orbit coupling. The learned potential PET-OMat-S 1.0 proposed starting structures, and gives none of the values. r²SCAN relaxed them with quicker settings: a 2×2×2 k-mesh, a smearing of 0.2 eV, coarser grids, larger cores for a host's late metals, and plane waves that fade out around 390 eV. r²SCAN's energies are single points at those structures, on a 6×6×6 mesh (interpolated from a coarser one) with that cutoff at 390 eV and a search for lower electronic and magnetic states, and are extrapolated from a smearing of 0.1 eV to none. PBEsol, RPBE and optB86b-vdW gave single points on the coarse mesh, with spin only where r²SCAN has moments and with those structures stretched to each one's own lattice, and take r²SCAN's correction for the mesh.", "search": "The potential found 24 forms and tried 98 paths between them. r²SCAN then made 20 relaxations, screened the saddles that could matter by single points, and made 15 climbing-image elastic bands, from bent starts. No saddle's vibrations were calculated. The search allows one vacancy, within 5.3 Å of the guest, and at most one host atom on a wrong site, so it leaves out clusters of vacancies. This is diffusion through the perfect lattice, while in a real film grain boundaries are often much faster.", "definitions": "The migration barrier is the highest saddle of the lowest path found on which the guest can travel without end, over the defect's lowest form. The pair has to travel as a whole, so the vacancy must also get round the guest, or leave it and come back. A binding energy is positive where the two attract. The activation energies are the highest saddle over the lone guest on its site, with and without the cost of making the vacancy, and hold at low temperature while few guests are paired. But where a vacancy costs less than the binding energy, most guests on these sites are paired in equilibrium, so the one with equilibrium vacancies counts from the pair, and equals the migration barrier. Clusters aren't allowed for. A guest that prefers another sort of site has to pay that difference too. A removed host atom goes to a reservoir at either of two limits. Each is where the host meets that pure element (body-centred cubic W; diamond) or, if that comes first, where the other element's vacancies cost nothing. Each method has its own limits, which are named as in r²SCAN. These are outer bounds, which ignore antisites, the host's other compounds and any that the guest would form. A relaxation volume is by how much the defect would swell the crystal at a fixed shape (which the bulk modulus also assumes), and directions are on the conventional cell's three axes.", "known_errors": "Against measurements, the main method's activation energies with equilibrium vacancies, taken at a pure element's chemical potential or midway between the two and not at these records' narrower limits, were 51% off on average (2.25 eV, and at worst 101% too high, for Mo in MoSi₂) for 10 cases in TiC, ZrC, NbC, NiAl, MoSi₂, TiSi₂, CoSi₂ and TiN, and 9 were too high. That misses our mark for the values. The other functionals erred alike. The cell's size and the search's limits explain a part. The rest, which wasn't tested, is probably that real samples are off stoichiometry, and diffuse by clusters of defects or along boundaries. So diffusion in a real film may be many decades faster. The barrier wasn't checked apart from the other terms. In tests, a final mesh 1.6 times as dense moved 9 barriers by 0.01 eV on average (0.4% of their size, and 0.03 eV at most), and 21 vacancies' formation energies by 0.03 eV on average (1.4% of their size, and 0.13 eV at most). Cells of twice the size moved 14 barriers by 0.09 eV on average (3.0% of their size, and 0.39 eV at most), and 12 vacancies' formation energies by 0.07 eV on average (2.3% of their size, and 0.29 eV at most). VASP in our DFT code's place moved 7 barriers by 0.01 eV on average (0.3% of their size, and 0.02 eV at most), and 4 vacancies' formation energies by 0.01 eV on average (0.3% of their size, and 0.02 eV at most). The search can miss a lower path or form. Of 53 routes that a test searched again, twice as hard and with other potentials, 4 ended with a saddle or a resting form over 0.1 eV lower, and 2 with one that much higher, by up to 23% of the barrier. Binding energies are less sure in proportion. The denser mesh moved 7 of them by 0.03 eV on average (9% of their size, and 0.06 eV at most), and the larger cells moved 10 by 0.04 eV (10%, and 0.14 eV at most).", "host": {"name": "W₂C", "structure": "ε-Fe₂N type, a hexagonal metal with half its octahedral holes filled", "space_group": "P-31m (162)", "r²SCAN lattice constants, Å": [5.226, 5.226, 4.745], "r²SCAN bulk modulus, GPa": 352, "supercell": "108 sites, at least 11.48 Å from their images", "formation energy, eV per atom": {"r²SCAN": -0.03, "PBEsol": -0.08, "RPBE": -0.05, "optB86b-vdW": -0.07}, "r²SCAN mean Bader charges, e": {"W": 0.89, "C": -1.78}, "r²SCAN chemical potentials, in eV from the pure elements'": {"W-rich": {"W": 0.0, "C": -0.08}, "C-rich": {"W": -0.04, "C": 0.0}}}, "values": {"migration barrier, eV": {"r²SCAN": 3.21, "PBEsol": 3.18, "RPBE": 3.15, "optB86b-vdW": 3.07}, "vacancy's formation energy, eV": {"against pure W": {"r²SCAN": 1.42, "PBEsol": 1.89, "RPBE": 1.39, "optB86b-vdW": 1.73}, "W-rich": {"r²SCAN": 1.42, "PBEsol": 1.87, "RPBE": 1.37, "optB86b-vdW": 1.7}, "C-rich": {"r²SCAN": 1.38, "PBEsol": 1.76, "RPBE": 1.31, "optB86b-vdW": 1.63}}, "activation energy with equilibrium vacancies, eV": {"W-rich": {"r²SCAN": 4.44, "PBEsol": 4.87, "RPBE": 4.35, "optB86b-vdW": 4.61}, "C-rich": {"r²SCAN": 4.4, "PBEsol": 4.76, "RPBE": 4.3, "optB86b-vdW": 4.53}}, "binding energy of the lowest pair, eV": {"r²SCAN": 0.19, "PBEsol": 0.18, "RPBE": 0.16, "optB86b-vdW": 0.16}, "activation energy at a fixed concentration of vacancies, eV": {"r²SCAN": 3.02, "PBEsol": 3.0, "RPBE": 2.99, "optB86b-vdW": 2.9}, "r²SCAN binding energy of a pair 4.75 Å apart, partly with the quicker settings, eV": -0.02, "the path's highest hop that moves the guest": {"in which": "the guest moves 2.71 Å", "its top over the lowest pair, eV": {"r²SCAN": 1.23, "PBEsol": 1.27, "RPBE": 1.17, "optB86b-vdW": 1.2}}, "directions": "That barrier is for travel along [0 0 1] or any equivalent. A vacancy that goes further than 5.3 Å from the guest wasn't tried, and might open more directions at that barrier.", "migration barrier in all three dimensions (an upper bound), eV": {"r²SCAN": 3.26, "PBEsol": 3.28, "RPBE": 3.18, "optB86b-vdW": 3.12}, "agreement": "r²SCAN, PBEsol, RPBE and optB86b-vdW put the migration barrier from 3.07 to 3.21 eV, a spread of 4% of r²SCAN's value."}, "rates": {"about": "Each is log₁₀ of a rate in s⁻¹, as ν exp(−E/kT) with that functional's energy. ν is 2.7 THz, the frequency in a sine-shaped well of the limiting hop's r²SCAN height, length and mass. That leaves out the entropy and the number of equivalent hops, which can add two or more decades, and an error of 0.1 eV is 0.75 decades at 400 °C.", "one pair's passages over the highest saddle": {"100 °C": {"r²SCAN": -31.0, "PBEsol": -30.6, "RPBE": -30.1, "optB86b-vdW": -29.0}, "400 °C": {"r²SCAN": -11.6, "PBEsol": -11.4, "RPBE": -11.1, "optB86b-vdW": -10.5}, "800 °C": {"r²SCAN": -2.7, "PBEsol": -2.5, "RPBE": -2.4, "optB86b-vdW": -2.0}}}, "the lowest form, in r²SCAN": {"form": "The guest is on a site of W, 0.02 Å from its centre. Empty site: W (2.9 Å from the guest).", "guest's nearest atoms' distances, Å": {"C": [2.05, 2.07, 2.07]}, "guest's Bader charge, e": 0.86, "guest's Bader volume, Å³": 3.0, "guest's moment, μB": 0.0, "relaxation volume, Å³": -6.4, "atoms around the guest (x y z from it, Å)": "C -0.84 -1.44 1.20; C 1.73 0.00 -1.13; C -0.87 1.50 -1.13; W 0.85 1.48 -2.33; W 0.91 -1.52 2.36; W -1.78 0.02 2.36; W 0.94 -1.47 -2.41; W -1.75 0.08 -2.41; W 2.61 -1.50 0.02; W -2.61 1.51 0.02; W 2.63 1.50 0.04; W -0.02 3.03 0.04; W -0.02 -3.03 0.06; W -2.62 -1.53 0.06"}, "the highest saddle, in r²SCAN": {"on a hop in which": "an atom of W moves 3.09 Å", "that atom's nearest atoms' distances, Å": {"C": [2.05, 2.1, 2.33, 2.67], "Li": [2.62]}, "guest's nearest atoms' distances, Å": {"C": [2.04, 2.12, 2.17], "W": [2.62]}, "guest's Bader charge, e": 0.84, "guest's Bader volume, Å³": 2.7, "guest's moment, μB": 0.0, "relaxation volume, Å³": -6.9, "atoms around the guest (x y z from it, Å)": "C 1.54 -0.21 -1.31; C -1.11 1.20 -1.35; C -1.08 -1.68 0.85; W -2.06 -1.33 -0.92; W 2.43 1.29 -0.15; W 0.70 1.39 2.29; W -0.26 2.81 -0.14; W 0.60 -1.70 2.18; W 0.66 1.33 -2.45; W -1.96 -0.25 2.09; W 2.45 -1.72 -0.17; W 0.61 -1.64 -2.48; W -2.86 1.36 -0.28; W -0.15 -3.30 -0.09; C 1.53 2.82 0.98"}, "path": {"about": "Energies here are r²SCAN's with the quicker settings, over form A, which is the lowest with the final ones. These hops can be repeated without end, and each round advances the guest by 4.75 Å along [0 0 1] on average.", "forms": {"A": {"energy, eV": 0.0, "form": "The guest is on a site of W, 0.02 Å from its centre. Empty site: W (2.9 Å from the guest)."}, "B": {"energy, eV": 0.21, "form": "The guest is on a site of W, 0.07 Å from its centre. Empty site: W (4.8 Å from the guest)."}, "C": {"energy, eV": 0.6, "form": "The guest is on a site of W, 0.09 Å from its centre. Empty site: W (2.9 Å from the guest)."}, "D": {"energy, eV": 0.57, "form": "The guest is on a site of W, 0.02 Å from its centre. Empty site: W (3.0 Å from the guest)."}, "E": {"energy, eV": 0.74, "form": "The guest is on a site of W, 0.12 Å from its centre. Empty site: W (2.8 Å from the guest)."}}, "hops": [{"from": "B", "to": "C", "in which": "an atom of W moves 2.76 Å", "top, eV": 2.56}, {"from": "C", "to": "D", "in which": "an atom of W moves 3.09 Å", "top, eV": 3.18}, {"from": "D", "to": "E", "in which": "an atom of W moves 2.76 Å", "top, eV": 2.78}, {"from": "E", "to": "E", "in which": "the guest moves 2.71 Å", "top, eV": 1.22}, {"from": "E", "to": "D", "in which": "an atom of W moves 2.76 Å", "top, eV": 2.78}, {"from": "D", "to": "C", "in which": "an atom of W moves 3.09 Å", "top, eV": 3.18}, {"from": "C", "to": "C", "in which": "the guest moves 2.86 Å", "top, eV": 1.15}, {"from": "C", "to": "B", "in which": "an atom of W moves 2.76 Å", "top, eV": 2.56}]}, "run_times": ["r²SCAN relaxation of the perfect supercell, in our DFT code (108 atoms): 67 s on 16 vCPUs (AMD EPYC).", "r²SCAN single points at the full cutoff, on the fine mesh with a search for lower electronic states, and on the coarse mesh, in our DFT code, 7 runs (107 to 108 atoms): 311 to 1,042 s each on 32 vCPUs (AMD EPYC, Intel Xeon).", "single points in PBEsol, RPBE, optB86b-vdW, in our DFT code, 4 runs (107 to 108 atoms): 132 to 1,165 s each on 8 vCPUs (AMD EPYC).", "relaxations of a reference crystal or molecule in each functional, in our DFT code, 8 runs (1 to 9 atoms): 4 to 70 s each on 8 vCPUs (AMD EPYC).", "a search for forms and paths with the learned potential PET-OMat-S 1.0, which only proposes structures (107 atoms): 850 s on 8 vCPUs (AMD EPYC).", "a stretch of the search for the lowest path, which is many r²SCAN relaxations and elastic bands, in our DFT code, 3 runs (107 atoms): 596 to 2,943 s each on 16 vCPUs (AMD EPYC).", "a search for single sites' forms with the learned potential PET-OMat-S 1.0, which only proposes structures, 2 runs (107 to 108 atoms): 96 to 412 s each on 4 vCPUs (AMD EPYC).", "r²SCAN relaxations of one site, in our DFT code, 2 runs (107 to 108 atoms): 259 to 577 s each on 8 vCPUs (AMD EPYC, Intel Xeon)."]}